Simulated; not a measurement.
{"material": "amorphous Ge₂₈Se₃₈S₃₄", "family": "selector and phase-change alloys", "design": {"base": "Ge", "second": "Se", "second_percent": 38, "third": "S", "third_percent": 34, "fourth": null, "fourth_percent": 0}, "nominal_atomic_percent": {"Ge": 28.0, "S": 34.0, "Se": 38.0}, "method": "One cell of this glass, which learned potentials quenched from the melt and DFT then relaxed. One cell's values scatter about the glass's. The melts were cooled under a load, which was chosen to bring six trial glasses near their measured densities. So fast a quench leaves more disorder than a real glass has, and the composition may really crystallise or unmix. VASP then calculated the cells in r²SCAN+rVV10 at one k-point, without spin. A cell counts as relaxed if no force is over 0.15 eV/Å. A learned potential proposes how the ions follow a strain or a field, and directions in which it slides are pinned. That can leave one cell's modulus a fifth too high. The moduli are Voigt's averages, an upper bound. Neighbours are counted within 0.4 Å of the sum of their covalent radii but not across four-membered rings, and their means are over the atoms. The mean bond length averages each kind of bond's median. The formation energy is from the elements' crystals and molecules, whose runs had their own cutoff and k-meshes, with no correction. The electrons' responses are plain r²SCAN's. The spectrum is of independent electrons on a finer mesh, with the empty bands raised by HSE06's shift. Tauc's line is fitted where α is 100,000 to 400,000 per cm. The index is at 1550 nm, from that spectrum alone. The index leaves out the defects' absorption, below the Tauc gap or under 0.25 eV in r²SCAN. A nearly gapless cell's index can be a fifth from the others'.", "check_against_measurements": {"summary": "Against measurements on chalcogenide films and glasses, this method's mean error, and its root-mean-square error in a change, were: density 3% low and 4% (32 cases, and 1 with no value); Young's modulus 14% low and 20% (32 cases); index 7% high and 11% (18 cases); dielectric constant κ 4% high and 24% (8 cases, and 2 with no value); Tauc gap 22% low and 29% (27 cases). Over amorphous materials of all sorts, they were 1% high and 2% for 50 bond lengths, and 1% high and 13% for 53 coordination numbers. Between like materials the Tauc gap did no better than predicting no change. There were too few cases to judge dielectric constant κ. No formation energy or thermal conductivity was compared.", "properties": {"density": {"bar": "met", "least_change_taken_as_resolved": "10%"}, "Young's modulus": {"bar": "missed, with an error in a change of 20%, against a bar of 13% and 44% for predicting no change", "least_change_taken_as_resolved": "22%"}, "refractive index": {"bar": "missed, with an error in a change of 11%, against a bar of 3.5% and 22% for predicting no change", "least_change_taken_as_resolved": "13%"}, "mean bond length": {"bar": "missed, with an error in a change of 2.7% among films, against a bar of 2% and 22% for predicting no change", "least_change_taken_as_resolved": "4%"}, "mean coordination number": {"bar": "missed, with an error in a change of 13% (15% among films), against a bar of 10% and 69% for predicting no change", "least_change_taken_as_resolved": "17%"}}, "failed": {"Tauc gap, between like materials": "an error in a change of 29%, against a bar of 9% and 24% for predicting no change"}}, "atoms_in_the_cell": {"Ge": 28, "S": 34, "Se": 38}, "density_g_per_cm3": 3.324, "youngs_modulus_gpa": 9.826, "mean_coordination": 2.56, "mean_bond_length_angstrom": 2.297, "formation_energy_ev_per_atom": -0.2, "static_dielectric_constant": 5.983, "refractive_index": 2.161, "tauc_gap_ev": 2.105, "bulk_modulus_gpa": 7.576, "shear_modulus_gpa": 3.827, "electronic_dielectric_constant": 4.681, "hse06_gap_between_levels_at_gamma_ev": 2.387, "failures": [], "structure_from_the_learned_potential": {"cubic_cell_side_angstrom": 14.485, "positions_angstrom": {"Ge": [[3.539, 7.883, 9.695], [0.348, 0.794, 2.459], [1.759, 9.188, 12.967], [6.117, 12.734, 5.905], [2.028, 6.805, 4.764], [6.928, 7.029, 9.145], [11.967, 1.138, 9.176], [3.803, 0.733, 10.855], [9.769, 2.393, 13.992], [10.546, 11.005, 3.489], [12.885, 2.022, 12.273], [7.157, 0.226, 12.242], [7.388, 1.224, 4.86], [1.147, 5.65, 2.205], [12.02, 4.221, 7.465], [0.313, 3.704, 0.166], [7.203, 3.34, 2.022], [12.825, 13.805, 4.101], [10.382, 9.011, 5.694], [3.212, 13.448, 4.258], [5.387, 9.944, 7.605], [4.664, 4.943, 7.638], [10.444, 7.337, 8.205], [4.511, 10.76, 14.19], [7.64, 12.557, 14.178], [8.761, 5.83, 0.568], [9.244, 1.979, 7.01], [2.928, 12.655, 11.878]], "S": [[6.508, 4.859, 8.866], [6.206, 14.253, 14.218], [9.556, 7.902, 0.719], [5.367, 10.68, 5.488], [0.603, 7.049, 6.466], [7.033, 1.677, 7.017], [4.39, 14.132, 6.074], [5.975, 0.528, 10.369], [9.507, 1.973, 4.785], [0.815, 1.535, 0.407], [3.223, 0.132, 12.91], [3.619, 8.7, 14.092], [12.767, 4.611, 5.38], [2.067, 4.714, 3.998], [4.097, 7.497, 5.269], [3.303, 9.603, 8.301], [9.019, 6.937, 9.901], [2.972, 5.994, 8.626], [0.969, 12.869, 6.636], [8.3, 12.784, 12.047], [3.901, 2.825, 7.404], [8.793, 10.043, 4.516], [13.646, 4.684, 1.807], [6.776, 8.229, 7.282], [11.475, 2.679, 10.698], [7.361, 13.54, 4.25], [2.283, 2.698, 8.645], [9.774, 6.891, 6.107], [6.083, 11.508, 9.017], [4.593, 12.839, 2.59], [13.901, 3.967, 12.657], [9.832, 3.912, 7.905], [4.732, 11.396, 12.056], [3.003, 2.807, 10.557]], "Se": [[13.229, 6.743, 5.327], [14.308, 8.583, 14.226], [13.29, 12.907, 6.26], [14.123, 13.018, 2.259], [11.399, 7.827, 12.093], [12.199, 9.5, 4.231], [3.069, 12.148, 1.068], [11.695, 1.0, 14.032], [1.895, 11.622, 5.078], [8.873, 1.702, 1.586], [10.617, 11.124, 1.131], [8.297, 2.283, 12.14], [1.557, 7.866, 11.016], [13.323, 2.256, 7.613], [12.948, 1.641, 3.602], [10.85, 9.652, 7.928], [9.367, 8.472, 13.09], [5.174, 5.6, 5.386], [2.719, 13.456, 9.668], [10.071, 0.138, 8.221], [5.761, 2.4, 3.62], [7.588, 12.451, 7.728], [6.726, 10.495, 0.484], [1.24, 7.92, 2.808], [2.173, 1.077, 3.957], [9.429, 13.15, 1.125], [8.251, 5.295, 2.807], [5.581, 7.91, 10.895], [6.727, 5.803, 13.8], [5.729, 3.867, 0.246], [1.145, 11.519, 12.922], [10.553, 4.63, 14.049], [2.219, 5.101, 0.183], [12.818, 9.572, 12.679], [12.381, 6.106, 8.876], [12.971, 13.735, 10.158], [10.555, 13.216, 4.342], [0.02, 0.526, 11.388]]}}, "structure_relaxed_by_dft": {"cubic_cell_side_angstrom": 14.518, "positions_angstrom": {"Ge": [[3.521, 7.888, 9.75], [0.341, 0.752, 2.42], [1.755, 9.251, 12.993], [6.104, 12.785, 5.965], [1.959, 6.909, 4.725], [6.891, 6.979, 9.165], [12.018, 1.118, 9.178], [3.874, 0.756, 10.855], [9.836, 2.365, 14.021], [10.526, 11.028, 3.617], [12.942, 1.988, 12.287], [7.198, 0.211, 12.297], [7.416, 1.198, 4.883], [1.135, 5.641, 2.188], [12.002, 4.214, 7.463], [0.341, 3.652, 0.143], [7.348, 3.332, 2.036], [12.831, 13.852, 4.103], [10.3, 9.024, 5.835], [3.251, 13.506, 4.213], [5.414, 9.992, 7.73], [4.562, 5.011, 7.571], [10.38, 7.271, 8.301], [4.527, 10.819, 14.22], [7.676, 12.564, 14.238], [8.919, 5.812, 0.543], [9.246, 1.954, 7.068], [2.986, 12.712, 11.869]], "S": [[6.42, 4.829, 8.778], [6.237, 14.271, 14.269], [9.678, 7.909, 0.701], [5.345, 10.722, 5.607], [0.45, 7.144, 6.369], [7.031, 1.637, 7.042], [4.389, 14.222, 6.046], [6.057, 0.566, 10.398], [9.548, 1.934, 4.843], [0.802, 1.471, 0.351], [3.276, 0.157, 12.915], [3.611, 8.759, 14.135], [12.752, 4.572, 5.365], [2.067, 4.795, 4.028], [3.996, 7.643, 5.334], [3.321, 9.69, 8.456], [8.963, 6.757, 9.973], [2.888, 6.08, 8.57], [1.02, 12.943, 6.585], [8.354, 12.808, 12.105], [3.774, 2.906, 7.267], [8.748, 10.105, 4.652], [13.7, 4.592, 1.808], [6.772, 8.255, 7.346], [11.546, 2.673, 10.703], [7.361, 13.535, 4.277], [2.276, 2.716, 8.658], [9.727, 6.876, 6.188], [6.157, 11.556, 9.126], [4.667, 12.816, 2.602], [13.992, 3.931, 12.652], [9.82, 3.899, 7.956], [4.782, 11.431, 12.077], [3.132, 2.848, 10.498]], "Se": [[13.16, 6.707, 5.183], [14.3, 8.727, 14.252], [13.357, 12.938, 6.228], [14.096, 13.024, 2.251], [11.404, 7.981, 12.032], [12.166, 9.542, 4.437], [3.101, 12.211, 1.067], [11.749, 0.962, 14.043], [1.906, 11.7, 5.001], [8.947, 1.631, 1.574], [10.6, 11.042, 1.252], [8.331, 2.275, 12.197], [1.562, 7.837, 11.097], [13.309, 2.24, 7.556], [13.001, 1.652, 3.572], [10.724, 9.606, 8.105], [9.397, 8.561, 13.141], [5.109, 5.767, 5.358], [2.773, 13.535, 9.652], [10.059, 0.136, 8.333], [5.855, 2.46, 3.632], [7.586, 12.543, 7.79], [6.74, 10.495, 0.485], [1.158, 7.937, 2.715], [2.226, 1.091, 3.833], [9.475, 13.114, 1.164], [8.519, 5.232, 2.793], [5.563, 7.817, 10.947], [6.874, 5.822, 13.843], [5.852, 3.915, 0.305], [1.182, 11.591, 12.893], [10.661, 4.595, 14.009], [2.245, 5.056, 0.189], [12.831, 9.704, 12.662], [12.389, 6.105, 8.872], [13.065, 13.756, 10.139], [10.563, 13.263, 4.404], [0.058, 0.512, 11.395]]}}, "run_times": ["melt and quench on a learned NEP in LAMMPS, and an anneal on PET-MAD-S 1.6, 6 runs (100 atoms): 1,090 to 1,375 s each on 4 vCPUs (AMD EPYC).", "r²SCAN+rVV10 relaxation in VASP, 6 runs (100 atoms): 460 to 8,746 s each on 16 vCPUs (AMD EPYC, Intel Xeon).", "r²SCAN response to a field in VASP, 4 runs (100 atoms): 1,530 to 2,996 s each on 16 vCPUs (AMD EPYC, Intel Xeon).", "r²SCAN+rVV10 force constants in VASP, 4 runs (100 atoms): 611 to 1,040 s each on 16 vCPUs (AMD EPYC, Intel Xeon).", "r²SCAN+rVV10 elastic constants in VASP, 6 runs (100 atoms): 942 to 2,350 s each on 16 vCPUs (AMD EPYC, Intel Xeon).", "HSE06 levels in VASP, 4 runs (100 atoms): 159 to 281 s each on 16 vCPUs (AMD EPYC, Intel Xeon).", "r²SCAN optical spectrum in VASP, 4 runs (100 atoms): 774 to 1,112 s each on 16 vCPUs (AMD EPYC)."]}